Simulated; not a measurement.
{"material": "Cr(110) on LaScO₃(010) (orthorhombic perovskite structure)", "family": "metal films on oxides and halides", "design": {"metal": "Cr(110)", "substrate": "LaScO3(010)"}, "interface": "Cr(110) on LaScO₃(010) (orthorhombic perovskite structure)", "metal_structure": "bcc", "model": "A clean film on a clean face, at 0 K. It is strained to a common cell with at least six of its atoms to a layer, and never to a smaller one or a multiple of that, even where the two lattices match, so it usually meets the face at many different sites. The work of adhesion is the work to part them, or twice the metal's surface energy if that is less. The contact angle follows from it by the Young–Dupré equation.", "method": "r²SCAN+rVV10 with PAW at 450 eV, in our DFT code. The learned potential PET-MAD searched for the face's reconstruction and the film's placing, and DFT relaxed the lowest that it found, with the ceramic's lower half held and the film's outer layers rigid. There is no dipole correction. The ceramic's surface energy is that of the lowest reconstruction that PET-MAD found in short searches of the face's smallest cell and of larger ones, by r²SCAN+rVV10 in our DFT code, with its own PAW datasets and a smooth cutoff centred on 540 eV. It was relaxed on the slab's top, and the underside's share was taken off, so that the value is for a slab with it on both faces. A longer search might lower it. Each material's crystal, the ceramic's surface energy, the metal's and an insulator's band edges were calculated once beforehand, and aren't among this design's timed runs. The crystals and edges are from our DFT code, and a surface energy whose method isn't given above is from our DFT code.", "check_against_measurements": {"summary": "The work of adhesion was compared with published wetting, mostly read at second hand (Harding 1970, Ogino 1973, Li 1992, Gladkikh 2015, and others). Nearly all is of liquid drops, whose works were divided by 0.78, the median ratio of the liquids' measured tensions to the calculated surface energies. On 46 pairs, changes were 0.73 J/m² off, against 0.84 for predicting none, but changes of substrate alone were no better than predicting none, and Fe, Co and Ni on silica came out about 1 J/m² too low. So the least change is supported only for a change of metal. A single contact angle, fitted to all pairs, does better, at 0.60. Pairs that reacted in the laboratory were left out, though some are allowed here, such as Ti on MgO. The angle was not scored, and the height and the barrier are unchecked. Three pairs that were found later, on Y₂O₃ and BaTiO₃, were missed by 0.4 to 0.6 J/m², and leave those figures nearly as they are. Only 16 of the listed crystals were compared, so the rest are unchecked, as are films of Sb, Bi and compounds.", "properties": {"work of adhesion": {"bar": "missed, with an error in a change of 0.73 J/m² where at most 0.45 was allowed, and 73% of signs right where 80% were needed", "least_change_taken_as_resolved": "0.8 J/m²"}}, "failed": {"a work of adhesion's change between two substrates": "an error in a change of 0.68 J/m², against a bar of 0.45 and 0.60 for predicting no change"}}, "warnings": ["This face is polar, so half of its outermost plane was moved to the slab's other side. A real one may be compensated otherwise.", "This method makes chromium far too magnetic, with 2.4 to 2.8 μB inside test films and a lattice constant of 2.945 Å in our DFT code, and 2.7 μB and 2.950 Å for the crystal in VASP, against a measured 0.62 μB and 2.884 Å (as quoted by Harris-Lee et al. 2021, arXiv:2103.02532). Held nonmagnetic, in cells of other strains, its surface energy was a quarter higher, and its work to part about 0.1 J/m² higher on three oxides and 1.0 higher on one nitride. So its values needn't be real chromium's.", "The pair was screened for reactions by a potential with no spin, which can miss this metal's."], "caution": "Some of these results are doubtful; see the notes after them.", "work_of_adhesion_J_per_m2": null, "work_to_part_J_per_m2": null, "work_to_part_before_sides_relax_J_per_m2": null, "work_to_part_by_PET_MAD_J_per_m2": null, "given_back_as_sides_relax_J_per_m2": null, "contact_angle_degrees": null, "metal_surface_energy_J_per_m2": 3.13, "ceramic_surface_energy_mean_of_both_faces_J_per_m2": 1.75, "first_layer_above_highest_ceramic_atom_angstrom": 1.36, "first_layer_to_nearest_ceramic_atom": {"Cr–Sc": {"least_angstrom": 2.42, "mean_angstrom": 2.99, "film_atoms": 16, "film_atoms_near_the_least": 5, "near_means_within_angstrom": 0.35}, "Cr–O": {"least_angstrom": 1.98, "mean_angstrom": 2.54, "film_atoms": 16, "film_atoms_near_the_least": 11, "near_means_within_angstrom": 0.35}, "Cr–La": {"least_angstrom": 3.57, "mean_angstrom": 4.05, "film_atoms": 16, "film_atoms_near_the_least": 6, "near_means_within_angstrom": 0.35}}, "in_the_top_angstrom_of_a_cell_of_the_bare_face": "1 Sc and 2 O, for the reconstruction under the film", "area_angstrom2": 98.2, "film_principal_strains": [0.02, -0.0194], "angle_as_laid_between_film_shortest_in_plane_bond_and_face_shortest_repeat_degrees": 34.2, "k_mesh": [5, 2, 1], "electron_barrier_with_HSE06_edges_eV": null, "ceramic_HSE06_gap_on_its_mesh_eV": 5.86, "barrier_range_over_the_middle_atoms_eV": null, "barrier_definition": "The bulk's HSE06 conduction edge, lined up on the electrostatic potential at the slab's middle atoms, less the slab's r²SCAN+rVV10 Fermi level. The range is the span of those atoms' line-ups. That span is between single sites of a thin, relaxed slab, and isn't the mean's error. In 173 test designs the innermost atoms alone moved the mean by at most about 0.25 eV.", "bulk_HSE06_and_r2SCAN_edges_seconds_on_16_CPUs": 309, "crystals": ["LaScO₃ is indexed in Pnma, with a = 5.776 Å, b = 8.071 Å, c = 5.665 Å, as DFT relaxed it. It started from the Crystallography Open Database's entry 1532823, which PET-MAD relaxed first."], "structure_relaxed_by_PET_MAD": {"cell_angstrom": [[0.0, 5.776, 0.0], [-16.994, 0.0, 0.0], [0.0, 0.0, 34.771]], "elements": ["Sc", "Sc", "Sc", "O", "O", "O", "O", "O", "O", "La", "La", "La", "La", "La", "La", "O", "O", "O", "O", "O", "O", "O", "O", "O", "O", "O", "O", "Sc", "Sc", "Sc", "Sc", "Sc", "Sc", "O", "O", "O", "O", "O", "O", "La", "La", "La", "La", "La", "La", "O", "O", "O", "O", "O", "O", "O", "O", "O", "O", "O", "O", "Sc", "Sc", "Sc", "Sc", "Sc", "Sc", "O", "O", "O", "O", "O", "O", "La", "La", "La", "La", "La", "La", "O", "O", "O", "O", "O", "O", "O", "O", "O", "O", "O", "O", "Sc", "Sc", "Sc", "Sc", "Sc", "Sc", "O", "O", "O", "O", "O", "O", "La", "La", "La", "La", "La", "La", "O", "O", "O", "O", "O", "O", "O", "O", "O", "O", "O", "O", "Sc", "Sc", "Sc", "Cr", "Cr", "Cr", "Cr", "Cr", "Cr", "Cr", "Cr", "Cr", "Cr", "Cr", "Cr", "Cr", "Cr", "Cr", "Cr", "Cr", "Cr", "Cr", "Cr", "Cr", "Cr", "Cr", "Cr", "Cr", "Cr", "Cr", "Cr", "Cr", "Cr", "Cr", "Cr", "Cr", "Cr", "Cr", "Cr", "Cr", "Cr", "Cr", "Cr", "Cr", "Cr", "Cr", "Cr", "Cr", "Cr", "Cr", "Cr", "Cr", "Cr", "Cr", "Cr", "Cr", "Cr", "Cr", "Cr", "Cr", "Cr", "Cr", "Cr", "Cr", "Cr", "Cr", "Cr"], "positions_angstrom": [[-8.589, 2.979, 5.5], [-2.924, 2.979, 5.5], [-14.254, 2.979, 5.5], [-9.936, 1.767, 5.837], [-4.271, 1.767, 5.837], [-15.6, 1.767, 5.837], [-9.547, 4.508, 5.894], [-3.883, 4.508, 5.894], [-15.212, 4.508, 5.894], [-8.633, 0.258, 7.429], [-2.969, 0.258, 7.429], [-14.298, 0.258, 7.429], [-11.15, 3.242, 7.424], [-5.485, 3.242, 7.424], [-16.814, 3.242, 7.424], [-7.783, 2.675, 7.278], [-2.118, 2.675, 7.278], [-13.447, 2.675, 7.278], [-6.37, 5.476, 7.501], [-0.705, 5.476, 7.501], [-12.034, 5.476, 7.501], [-9.67, 4.567, 9.017], [-4.006, 4.567, 9.017], [-15.335, 4.567, 9.017], [-10.138, 1.709, 8.992], [-4.473, 1.709, 8.992], [-15.802, 1.709, 8.992], [-8.462, 2.889, 9.463], [-2.798, 2.889, 9.463], [-14.127, 2.889, 9.463], [-11.384, 0.015, 9.402], [-5.719, 0.015, 9.402], [-0.055, 0.015, 9.402], [-7.339, 1.208, 9.883], [-1.674, 1.208, 9.883], [-13.004, 1.208, 9.883], [-6.839, 4.072, 9.923], [-1.174, 4.072, 9.923], [-12.503, 4.072, 9.923], [-8.449, 5.53, 11.47], [-2.785, 5.53, 11.47], [-14.114, 5.53, 11.47], [-5.719, 2.636, 11.471], [-0.055, 2.636, 11.471], [-11.384, 2.636, 11.471], [-9.04, 3.058, 11.447], [-3.376, 3.058, 11.447], [-14.705, 3.058, 11.447], [-10.779, 0.185, 11.461], [-5.114, 0.185, 11.461], [-16.444, 0.185, 11.461], [-6.822, 4.068, 13.063], [-1.158, 4.068, 13.063], [-12.487, 4.068, 13.063], [-7.339, 1.18, 13.063], [-1.675, 1.18, 13.063], [-13.004, 1.18, 13.063], [-11.329, 0.0, 13.481], [-5.665, 0.0, 13.481], [0.0, 0.0, 13.481], [-8.497, 2.888, 13.481], [-2.832, 2.888, 13.481], [-14.161, 2.888, 13.481], [-10.144, 1.673, 13.953], [-4.489, 1.683, 13.94], [-15.815, 1.674, 13.932], [-9.672, 4.562, 13.934], [-4.014, 4.572, 13.932], [-15.342, 4.56, 13.921], [-8.575, 0.244, 15.484], [-2.91, 0.27, 15.497], [-14.244, 0.224, 15.477], [-11.263, 3.118, 15.486], [-5.567, 3.157, 15.482], [-16.93, 3.119, 15.468], [-7.916, 2.687, 15.548], [-2.279, 2.712, 15.545], [-13.574, 2.661, 15.518], [-6.252, 5.593, 15.547], [-0.58, 5.566, 15.533], [-11.875, 5.568, 15.53], [-9.625, 4.621, 17.136], [-4.018, 4.644, 17.076], [-15.344, 4.556, 17.046], [-10.186, 1.72, 17.16], [-4.511, 1.733, 17.099], [-15.83, 1.659, 17.036], [-8.463, 2.88, 17.561], [-2.871, 2.934, 17.583], [-14.193, 2.817, 17.54], [-11.333, 5.755, 17.492], [-5.674, 5.844, 17.524], [-16.98, 5.77, 17.505], [-7.337, 1.207, 18.142], [-1.641, 1.241, 18.07], [-12.992, 1.141, 18.07], [-6.827, 4.149, 18.148], [-1.207, 4.161, 18.148], [-12.484, 4.053, 18.016], [-8.427, 5.393, 19.628], [-2.749, 5.54, 19.609], [-14.027, 5.297, 19.574], [-5.72, 2.75, 19.709], [-0.081, 2.606, 19.599], [-11.274, 2.592, 19.473], [-9.082, 3.201, 19.511], [-3.546, 3.283, 19.509], [-14.837, 3.16, 19.45], [-10.753, 0.147, 19.587], [-5.049, 0.331, 19.572], [-16.252, 0.206, 19.524], [-6.762, 4.168, 21.542], [-0.597, 3.796, 21.713], [-12.285, 3.69, 21.275], [-7.038, 1.418, 21.884], [-1.391, 1.109, 21.131], [-13.371, 0.382, 21.996], [-11.413, 5.466, 21.408], [-5.626, 5.796, 21.431], [0.124, 5.597, 21.38], [-27.162, 7.463, 23.402], [-22.736, 7.422, 23.449], [-18.771, 7.154, 22.964], [-31.362, 7.438, 23.285], [-26.947, 10.344, 23.468], [-22.78, 10.135, 23.445], [-18.551, 10.194, 23.36], [-31.398, 10.567, 23.288], [-28.91, 8.989, 23.103], [-24.769, 8.9, 23.013], [-20.776, 8.781, 23.393], [-16.363, 9.034, 23.276], [-29.158, 6.207, 23.59], [-25.001, 6.123, 23.324], [-20.559, 5.918, 23.399], [-16.311, 6.136, 23.666], [-29.179, 7.507, 25.297], [-24.917, 7.409, 25.212], [-20.639, 7.421, 25.264], [-16.409, 7.524, 25.31], [-29.149, 10.359, 25.235], [-24.879, 10.325, 25.234], [-20.661, 10.276, 25.266], [-16.422, 10.3, 25.273], [-27.008, 8.89, 25.273], [-22.83, 8.848, 25.252], [-18.533, 8.872, 25.204], [-31.249, 8.926, 25.192], [-27.021, 6.01, 25.286], [-22.79, 5.955, 25.256], [-18.544, 5.972, 25.241], [-31.258, 6.028, 25.276], [-27.029, 7.444, 27.188], [-22.781, 7.444, 27.188], [-18.532, 7.444, 27.188], [-31.278, 7.444, 27.188], [-27.029, 10.332, 27.188], [-22.781, 10.332, 27.188], [-18.532, 10.332, 27.188], [-31.278, 10.332, 27.188], [-29.154, 8.888, 27.188], [-24.905, 8.888, 27.188], [-20.657, 8.888, 27.188], [-16.408, 8.888, 27.188], [-29.154, 6.0, 27.188], [-24.905, 6.0, 27.188], [-20.657, 6.0, 27.188], [-16.408, 6.0, 27.188], [-29.154, 7.444, 29.271], [-24.905, 7.444, 29.271], [-20.657, 7.444, 29.271], [-16.408, 7.444, 29.271], [-29.154, 10.332, 29.271], [-24.905, 10.332, 29.271], [-20.657, 10.332, 29.271], [-16.408, 10.332, 29.271], [-27.029, 8.888, 29.271], [-22.781, 8.888, 29.271], [-18.532, 8.888, 29.271], [-31.278, 8.888, 29.271], [-27.029, 6.0, 29.271], [-22.781, 6.0, 29.271], [-18.532, 6.0, 29.271], [-31.278, 6.0, 29.271]]}, "structure_relaxed_by_DFT": {"cell_angstrom": [[0.0, 5.776, 0.0], [-16.994, 0.0, 0.0], [0.0, 0.0, 34.771]], "elements": ["Sc", "Sc", "Sc", "O", "O", "O", "O", "O", "O", "La", "La", "La", "La", "La", "La", "O", "O", "O", "O", "O", "O", "O", "O", "O", "O", "O", "O", "Sc", "Sc", "Sc", "Sc", "Sc", "Sc", "O", "O", "O", "O", "O", "O", "La", "La", "La", "La", "La", "La", "O", "O", "O", "O", "O", "O", "O", "O", "O", "O", "O", "O", "Sc", "Sc", "Sc", "Sc", "Sc", "Sc", "O", "O", "O", "O", "O", "O", "La", "La", "La", "La", "La", "La", "O", "O", "O", "O", "O", "O", "O", "O", "O", "O", "O", "O", "Sc", "Sc", "Sc", "Sc", "Sc", "Sc", "O", "O", "O", "O", "O", "O", "La", "La", "La", "La", "La", "La", "O", "O", "O", "O", "O", "O", "O", "O", "O", "O", "O", "O", "Sc", "Sc", "Sc", "Cr", "Cr", "Cr", "Cr", "Cr", "Cr", "Cr", "Cr", "Cr", "Cr", "Cr", "Cr", "Cr", "Cr", "Cr", "Cr", "Cr", "Cr", "Cr", "Cr", "Cr", "Cr", "Cr", "Cr", "Cr", "Cr", "Cr", "Cr", "Cr", "Cr", "Cr", "Cr", "Cr", "Cr", "Cr", "Cr", "Cr", "Cr", "Cr", "Cr", "Cr", "Cr", "Cr", "Cr", "Cr", "Cr", "Cr", "Cr", "Cr", "Cr", "Cr", "Cr", "Cr", "Cr", "Cr", "Cr", "Cr", "Cr", "Cr", "Cr", "Cr", "Cr", "Cr", "Cr"], "positions_angstrom": [[-8.589, 2.979, 5.5], [-2.924, 2.979, 5.5], [-14.254, 2.979, 5.5], [-9.936, 1.767, 5.837], [-4.271, 1.767, 5.837], [-15.6, 1.767, 5.837], [-9.547, 4.508, 5.894], [-3.883, 4.508, 5.894], [-15.212, 4.508, 5.894], [-8.633, 0.258, 7.429], [-2.969, 0.258, 7.429], [-14.298, 0.258, 7.429], [-11.15, 3.242, 7.424], [-5.485, 3.242, 7.424], [-16.814, 3.242, 7.424], [-7.783, 2.675, 7.278], [-2.118, 2.675, 7.278], [-13.447, 2.675, 7.278], [-6.37, 5.476, 7.501], [-0.705, 5.476, 7.501], [-12.034, 5.476, 7.501], [-9.67, 4.567, 9.017], [-4.006, 4.567, 9.017], [-15.335, 4.567, 9.017], [-10.138, 1.709, 8.992], [-4.473, 1.709, 8.992], [-15.802, 1.709, 8.992], [-8.462, 2.889, 9.463], [-2.798, 2.889, 9.463], [-14.127, 2.889, 9.463], [-11.384, 0.015, 9.402], [-5.719, 0.015, 9.402], [-0.055, 0.015, 9.402], [-7.339, 1.208, 9.883], [-1.674, 1.208, 9.883], [-13.004, 1.208, 9.883], [-6.839, 4.072, 9.923], [-1.174, 4.072, 9.923], [-12.503, 4.072, 9.923], [-8.449, 5.53, 11.47], [-2.785, 5.53, 11.47], [-14.114, 5.53, 11.47], [-5.719, 2.636, 11.471], [-0.055, 2.636, 11.471], [-11.384, 2.636, 11.471], [-9.04, 3.058, 11.447], [-3.376, 3.058, 11.447], [-14.705, 3.058, 11.447], [-10.779, 0.185, 11.461], [-5.114, 0.185, 11.461], [-16.444, 0.185, 11.461], [-6.822, 4.068, 13.063], [-1.158, 4.068, 13.063], [-12.487, 4.068, 13.063], [-7.339, 1.18, 13.063], [-1.675, 1.18, 13.063], [-13.004, 1.18, 13.063], [-11.329, 0.0, 13.481], [-5.665, 0.0, 13.481], [0.0, 0.0, 13.481], [-8.497, 2.888, 13.481], [-2.832, 2.888, 13.481], [-14.161, 2.888, 13.481], [-10.154, 1.694, 13.925], [-4.499, 1.698, 13.909], [-15.828, 1.694, 13.905], [-9.662, 4.581, 13.905], [-4.005, 4.588, 13.896], [-15.333, 4.578, 13.893], [-8.58, 0.252, 15.491], [-2.911, 0.269, 15.493], [-14.234, 0.223, 15.473], [-11.264, 3.132, 15.493], [-5.577, 3.151, 15.478], [-16.954, 3.126, 15.467], [-7.924, 2.704, 15.531], [-2.298, 2.727, 15.523], [-13.587, 2.683, 15.495], [-6.26, 5.607, 15.526], [-0.577, 5.588, 15.507], [-11.876, 5.602, 15.509], [-9.668, 4.584, 17.072], [-4.039, 4.607, 17.01], [-15.353, 4.557, 17.028], [-10.167, 1.705, 17.138], [-4.519, 1.698, 17.072], [-15.841, 1.662, 17.014], [-8.464, 2.896, 17.553], [-2.917, 2.914, 17.579], [-14.194, 2.803, 17.514], [-11.328, 5.765, 17.481], [-5.673, 5.795, 17.514], [-16.984, 5.777, 17.479], [-7.338, 1.182, 18.12], [-1.661, 1.221, 18.007], [-13.017, 1.114, 18.003], [-6.814, 4.104, 18.096], [-1.226, 4.138, 18.062], [-12.484, 4.032, 17.936], [-8.414, 5.428, 19.699], [-2.688, 5.5, 19.588], [-14.048, 5.262, 19.522], [-5.804, 2.624, 19.698], [-0.1, 2.652, 19.562], [-11.26, 2.636, 19.456], [-9.083, 3.219, 19.49], [-3.623, 3.279, 19.478], [-14.866, 3.138, 19.405], [-10.768, 0.16, 19.566], [-5.005, 0.274, 19.53], [-16.29, 0.18, 19.487], [-6.909, 4.086, 21.512], [-0.812, 4.005, 21.542], [-12.402, 3.816, 21.087], [-6.99, 1.119, 21.599], [-1.399, 1.181, 21.067], [-13.515, 0.393, 21.946], [-11.514, 5.549, 21.359], [-5.547, 5.546, 21.337], [0.134, 5.725, 21.36], [-27.261, 7.558, 23.372], [-22.941, 7.433, 23.342], [-18.812, 7.365, 22.957], [-31.558, 7.509, 23.188], [-27.204, 10.484, 23.497], [-22.994, 10.225, 23.519], [-18.824, 10.31, 23.225], [-31.52, 10.589, 23.266], [-29.254, 9.075, 23.065], [-25.184, 9.1, 23.027], [-20.908, 8.895, 23.349], [-16.594, 9.074, 23.204], [-29.343, 6.229, 23.592], [-25.175, 6.213, 23.173], [-20.877, 6.002, 23.448], [-16.632, 6.198, 23.724], [-29.366, 7.599, 25.463], [-25.111, 7.551, 25.378], [-20.852, 7.509, 25.435], [-16.606, 7.602, 25.479], [-29.363, 10.443, 25.45], [-25.113, 10.428, 25.419], [-20.853, 10.382, 25.457], [-16.61, 10.407, 25.469], [-27.226, 8.994, 25.434], [-22.996, 8.933, 25.472], [-18.739, 8.955, 25.374], [-31.468, 9.01, 25.349], [-27.212, 6.125, 25.476], [-23.005, 6.066, 25.444], [-18.77, 6.074, 25.448], [-31.467, 6.126, 25.488], [-27.232, 7.54, 27.526], [-22.983, 7.54, 27.526], [-18.735, 7.54, 27.526], [-31.48, 7.54, 27.526], [-27.232, 10.428, 27.526], [-22.983, 10.428, 27.526], [-18.735, 10.428, 27.526], [-31.48, 10.428, 27.526], [-29.356, 8.984, 27.526], [-25.108, 8.984, 27.526], [-20.859, 8.984, 27.526], [-16.611, 8.984, 27.526], [-29.356, 6.096, 27.526], [-25.108, 6.096, 27.526], [-20.859, 6.096, 27.526], [-16.611, 6.096, 27.526], [-29.356, 7.54, 29.609], [-25.108, 7.54, 29.609], [-20.859, 7.54, 29.609], [-16.611, 7.54, 29.609], [-29.356, 10.428, 29.609], [-25.108, 10.428, 29.609], [-20.859, 10.428, 29.609], [-16.611, 10.428, 29.609], [-27.232, 8.984, 29.609], [-22.983, 8.984, 29.609], [-18.735, 8.984, 29.609], [-31.48, 8.984, 29.609], [-27.232, 6.096, 29.609], [-22.983, 6.096, 29.609], [-18.735, 6.096, 29.609], [-31.48, 6.096, 29.609]]}, "notes_on_the_results": {"warnings": ["The ceramic's top, from which the height is taken, is at its highest O, and 0.49 Å above the bare face's. Of the atoms in its outer 1 Å, 4 of 6 O have risen by 0.45 to 0.83 Å and 1 of 3 Sc has sunk by 0.12 Å. The rest have kept their heights within 0.1 Å.", "The film wasn't laid on the reconstruction whose surface energy is given, but on a costlier one. On the lower one its height, its structure and any barrier could differ a good deal."], "why_null": "Values of work_of_adhesion_J_per_m2, work_to_part_J_per_m2, work_to_part_before_sides_relax_J_per_m2, work_to_part_by_PET_MAD_J_per_m2, given_back_as_sides_relax_J_per_m2, contact_angle_degrees, electron_barrier_with_HSE06_edges_eV and barrier_range_over_the_middle_atoms_eV that aren't known to be sound are left out."}, "run_times": ["search of a film's placings with PET-MAD (184 atoms): 201 s on 16 vCPUs (AMD EPYC).", "r²SCAN+rVV10 relaxation of a slab in our DFT code (184 atoms): 3,849 s on 60 vCPUs (AMD EPYC).", "r²SCAN+rVV10 relaxation of a slab in our DFT code, 5 runs (64 to 120 atoms): 88 to 1,983 s each on 16 vCPUs (AMD EPYC).", "r²SCAN+rVV10 levels of a slab in our DFT code (184 atoms): 479 s on 60 vCPUs (AMD EPYC)."]}